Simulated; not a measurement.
{"reaction": "InH2(iBu) → InH + isobutane", "what": "Reductive elimination of H–iBu from dihydrido(isobutyl)indium, in the gas", "ligands": {"iBu": "isobutyl"}, "about": "Each species is calculated as one uncharged molecule in vacuum, in its lowest form found, whatever its form in a real solid, liquid or vapour. Molecules are chosen to fill series, and some have never been made.", "series": ["Reductive elimination of H–iBu from MH2(iBu), in the gas", "Reductive elimination of H–X from InH2X, in the gas"], "method": {"program": "The DFT code, in Gaussian basis sets, with all electrons and scalar relativity (X2C).", "structures": "Shapes, conformers and spins were searched with the learned potential OrbMol-v2. The lowest few of each spin were then relaxed in PBE0-D3(BJ), which also gave the harmonic vibrations. That used x2c-TZVPPall on C and H, and the energies' basis on other atoms.", "energies": "Single points on those structures, each with a search for lower electronic states, in x2c-TZVPPall (quadruple zeta from K on) with added diffuse functions, and with no counterpoise correction. Open shells are unrestricted, and so is a singlet where that lowers it. Each species has the spin that is lowest in ωB97M-V, which is the main method. ωB97M(2) is a double hybrid.", "CCSD(T)": "On restricted Hartree–Fock orbitals, in x2c-TZVPPall, plus MP2's change on going to x2c-QZVPPall with added diffuse functions. Hf to Hg instead have cc-pwCVTZ-PP and cc-pwCVQZ-PP, with core potentials. The valence is correlated, with any shells just under it, and the rest is frozen. It isn't extrapolated to a complete basis.", "thermal_terms": "An ideal gas at 1 bar, of rigid rotors with PBE0-D3(BJ)'s unscaled harmonic vibrations. The entropy of modes under about 100 cm⁻¹ is damped by Grimme's formula. Only one conformer counts, so entropies and free energies of floppy molecules are rough. All the methods share these terms, and the spin–orbit shift.", "charges_and_bond_orders": "Intrinsic charges and spin populations come from the DFT code's own form of intrinsic atomic orbitals, and bond orders are Wiberg–Mayer indices in similar orbitals.", "spin_orbit_coupling": "Its shift is that of self-consistent two-component PBE0, in a triple-zeta basis with spin–orbit core potentials on heavy atoms. A light degenerate radical has its first-order lowering instead, and a free F, Cl or Br atom has its hydride's shift plus that lowering (an atom's from the DFT code's built-in PBE atom)."}, "check_against_measurements": "This reaction counts as unchecked, as the check had too few cases like it. On 16 measured enthalpies of reductive elimination (of H2, CH4, SiH4 or a halogen, mostly from groups 13 and 14), ωB97M-V is off by a mean of 11 kJ/mol (3.7%), and passes the marks that were set beforehand.", "check_of_the_search": "Of 139 random reactions that were searched again, with 2.5 times the effort and other random starts, 0 of 263 species and 2 of 32 saddles came out over 4 kJ/mol lower. The largest fall in a barrier was 41 kJ/mol (13%). The reaction enthalpies moved by a mean of 0.1 kJ/mol (0.04%). That leaves out 1 whose repeat hadn't ended.", "doubts": ["Some of these results are doubtful; see the notes after them."], "products_less_reactants": {"enthalpy_at_298_K_kJ_per_mol": {"ωB97M-V": -19.9, "PBE0-D3(BJ)": -21.9, "r²SCAN-D4": -18.1, "ωB97M(2)": -23.8, "CCSD(T)": -32.7}, "agreement": "The 5 values agree on its sign. They span 15 kJ/mol, or 74% of ωB97M-V's.", "its_parts_kJ_per_mol": {"ωB97M-V electronic energy": -28.3, "spin–orbit shift": 0.2, "PBE0-D3(BJ) zero-point energy": 6.7, "heating to 298 K": 1.5}, "PBE0-D3(BJ)_entropy_at_298_K_J_per_mol_K": 125, "ωB97M-V_Gibbs_energy_at_1_bar_kJ_per_mol": {"298 K": -57, "500 K": -83, "700 K": -108}, "D3(BJ)_dispersion's_part_of_PBE0's_value_kJ_per_mol": 9.3}, "barrier": {"path": "One step, in the reactant's spin, in which a hydrogen moves from the centre to the ligand, which leaves. No other mechanism was searched, and one may be faster.", "search": "It's the lowest found in 24 tries with the learned potential OrbMol-v2, refined in PBE0-D3(BJ). Only the potential's own saddle, which lies close by, was followed downhill to both sides.", "check_against_measurements": "This reaction counts as unchecked, as the check had too few cases like it. A check on 9 measured activation energies (of β-hydride elimination from alkyls of B, Al and Ga, and of the decay of SiH4, Si2H6 and GeH4) missed its marks, as only 5 gave a saddle in PBE0. With ωB97M-V added for such saddles, 9 of the same cases give one, and ωB97M-V is off by a mean of 10 kJ/mol (6.3%), and most on Si2H6, whose saddle lies under its products. Its changes between like molecules are 83% off, and too few are clear for a verdict.", "from_the_separate_reactants_to_the_saddle_without_tunnelling": {"enthalpy_at_298_K_kJ_per_mol": {"ωB97M-V": 226.8, "PBE0-D3(BJ)": 202.8, "r²SCAN-D4": 184.0, "ωB97M(2)": 219.0, "CCSD(T)": 200.5}, "agreement": "The 5 values agree on its sign. They span 43 kJ/mol, or 19% of ωB97M-V's.", "its_parts_kJ_per_mol": {"ωB97M-V electronic energy": 233.6, "spin–orbit shift": 0.2, "PBE0-D3(BJ) zero-point energy": -5.8, "heating to 298 K": -1.1}, "PBE0-D3(BJ)_entropy_at_298_K_J_per_mol_K": -2, "ωB97M-V_Gibbs_energy_at_1_bar_kJ_per_mol": {"298 K": 227, "500 K": 227, "700 K": 228}, "D3(BJ)_dispersion's_part_of_PBE0's_value_kJ_per_mol": -1.0}, "saddle_in_PBE0-D3(BJ)": {"imaginary_wavenumber_cm⁻¹": 875, "breaking": [{"bond": "In–H", "length_Å": 1.71, "order": 0.79}, {"bond": "In–C", "length_Å": 2.546, "order": 0.68}], "forming": [{"bond": "C–H", "length_Å": 2.033, "order": 0.15}], "moving_hydrogen's_intrinsic_charge_e": -0.04, "centre's_intrinsic_charge_e": 0.32, "atoms_Å": "In 0.000 0.000 0.000; H -1.601 0.308 0.543; H 0.747 -0.654 -1.392; C 0.847 -3.760 -0.086; C -0.249 -2.712 0.049; C -1.424 -3.187 0.892; C -0.649 -2.124 -1.245; H 1.695 -3.364 -0.647; H 1.206 -4.090 0.891; H 0.460 -4.629 -0.624; H 0.287 -1.931 0.741; H -2.194 -2.416 0.960; H -1.871 -4.074 0.439; H -1.107 -3.441 1.906; H -1.708 -1.963 -1.419; H -0.103 -2.442 -2.124"}}, "rates": {"method": "Transition-state theory for this one path, with no tunnelling or recrossing. It's capped where the step or its reverse would outrun the collisions of hard spheres 5 Å across. It's the forward rate alone, in the high-pressure limit, so a small molecule at a reactor's pressure can be far slower, and a surface far faster. The rates aren't checked against measurements, and an error of 10 kJ/mol changes one 8-fold at 300 °C. The methods share their entropies, whose error can be tenfold too, and isn't in the spread.", "200 °C": {"log10_of_the_rate_per_s": {"ωB97M-V": -12.1, "PBE0-D3(BJ)": -9.5, "r²SCAN-D4": -7.4, "ωB97M(2)": -11.2, "CCSD(T)": -9.2}, "spread_across_methods_in_powers_of_ten": 4.7, "in_ωB97M-V": {"set_by": "the saddle", "ΔH_kJ_per_mol": 226, "log10_of_the_prefactor_of_exp(−ΔH/RT)_per_s": 12.8}}, "300 °C": {"log10_of_the_rate_per_s": {"ωB97M-V": -7.7, "PBE0-D3(BJ)": -5.5, "r²SCAN-D4": -3.8, "ωB97M(2)": -6.9, "CCSD(T)": -5.3}, "spread_across_methods_in_powers_of_ten": 3.9, "in_ωB97M-V": {"set_by": "the saddle", "ΔH_kJ_per_mol": 225, "log10_of_the_prefactor_of_exp(−ΔH/RT)_per_s": 12.9}}, "400 °C": {"log10_of_the_rate_per_s": {"ωB97M-V": -4.5, "PBE0-D3(BJ)": -2.6, "r²SCAN-D4": -1.2, "ωB97M(2)": -3.9, "CCSD(T)": -2.5}, "spread_across_methods_in_powers_of_ten": 3.3, "in_ωB97M-V": {"set_by": "the saddle", "ΔH_kJ_per_mol": 225, "log10_of_the_prefactor_of_exp(−ΔH/RT)_per_s": 12.9}}}, "species": [{"species": "InH2(iBu)", "name": "dihydrido(isobutyl)indium", "formula": "C4H11In", "spin": "singlet", "starts_relaxed": {"by the learned potential": 32, "by DFT, until clearly higher": 3}, "in_PBE0-D3(BJ)": {"bonds_to_the_centre": [{"ligand": "H", "count": 2, "distances_Å": {"In–H": 1.733}, "bond_order": 0.92, "relaxed_force_constant_N_per_m": 181, "ligand's_intrinsic_charge_e": -0.19}, {"ligand": "iBu", "count": 1, "distances_Å": {"In–C": 2.17}, "bond_order": 0.87, "relaxed_force_constant_N_per_m": 180, "ligand's_intrinsic_charge_e": -0.27}], "angles_degrees": {"C–In–H": [118, 124], "H–In–H": [118]}, "centre's_charge_e": {"intrinsic": 0.64, "Bader": 1.13}, "dipole_moment_D": 1.1, "highest_filled_level_eV": -7.09, "orbital_gap_eV": 5.59, "zero_point_energy_kJ_per_mol": 347.3, "entropy_at_298_K_J_per_mol_K": 375, "strongest_harmonic_infrared_bands_[cm⁻¹,km/mol]": [[458, 76], [613, 207], [1774, 338], [1782, 179], [3100, 75]], "atoms_Å": "In 0.000 0.000 0.000; H 0.401 -1.667 0.252; H -1.428 0.371 -0.914; C 3.437 0.519 0.712; C 2.435 1.287 1.560; C 2.090 0.513 2.823; C 1.186 1.648 0.764; H 3.700 1.074 -0.192; H 4.358 0.320 1.264; H 3.024 -0.448 0.405; H 2.918 2.223 1.871; H 1.381 1.064 3.446; H 1.640 -0.454 2.574; H 2.980 0.313 3.424; H 1.444 2.263 -0.104; H 0.505 2.258 1.367"}}, {"species": "InH", "name": "indium monohydride", "formula": "HIn", "spin": "singlet", "spins_tried": ["singlet", "triplet"], "starts_relaxed": {"by the learned potential": 14, "by DFT, until clearly higher": 2}, "in_PBE0-D3(BJ)": {"bonds_to_the_centre": [{"ligand": "H", "count": 1, "distances_Å": {"In–H": 1.851}, "bond_order": 0.94, "relaxed_force_constant_N_per_m": 124, "ligand's_intrinsic_charge_e": -0.24}], "centre's_charge_e": {"intrinsic": 0.24, "Bader": 0.5}, "dipole_moment_D": 0.8, "highest_filled_level_eV": -5.7, "orbital_gap_eV": 3.95, "zero_point_energy_kJ_per_mol": 8.7, "entropy_at_298_K_J_per_mol_K": 208, "strongest_harmonic_infrared_bands_[cm⁻¹,km/mol]": [[1454, 933]], "atoms_Å": "In 0.000 0.000 0.000; H -0.971 0.899 1.295"}}, {"species": "isobutane", "name": "isobutane", "formula": "C4H10", "smiles": "CC(C)C", "spin": "singlet"}], "notes_on_the_results": {"doubts": ["ωB97M-V's barrier is 26 kJ/mol above CCSD(T)'s 207 (both electronic), so the main value is unsure."]}, "run_times": ["search over shapes, conformers and spins, with the learned potential OrbMol-v2, 3 runs (2 to 16 atoms): 8 to 86 s each on 4 vCPUs (AMD EPYC).", "PBE0-D3(BJ) relaxations and vibrations, in the DFT code (16 atoms): 201 s on 8 vCPUs (AMD EPYC).", "single points in four functionals, with PBE0's charges and bond orders, in the DFT code, 2 runs (16 atoms): 98 to 203 s each on 8 vCPUs (AMD EPYC).", "PBE0-D3(BJ) relaxations and vibrations, in the DFT code, 2 runs (2 to 14 atoms): 30 to 44 s each on 4 vCPUs (AMD EPYC).", "single points in four functionals, with PBE0's charges and bond orders, in the DFT code, 2 runs (2 to 14 atoms): 29 to 52 s each on 4 vCPUs (AMD EPYC).", "PBE0 single points without and with spin–orbit coupling, in the DFT code, 4 runs (2 to 16 atoms): 4 to 17 s each on 4 vCPUs (AMD EPYC).", "CCSD(T) in a triple-zeta basis, and MP2 in a quadruple-zeta one, in the DFT code, 3 runs (14 to 16 atoms): 26 to 101 s each on 16 vCPUs (AMD EPYC).", "CCSD(T) in a triple-zeta basis, and MP2 in a quadruple-zeta one, in the DFT code (2 atoms): 6 s on 4 vCPUs (AMD EPYC).", "search for the saddle point, with the learned potential OrbMol-v2 (16 atoms): 196 s on 4 vCPUs (AMD EPYC).", "PBE0-D3(BJ) saddle search and vibrations, in the DFT code (16 atoms): 132 s on 8 vCPUs (AMD EPYC)."]}